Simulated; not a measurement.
{"what": "The passage of one C atom through graphene with a six-atom hole (one ring) whose 6 rim atoms each carry one F.", "series": ["Non-metal atoms through graphene with a six-atom hole (one ring) whose 6 rim atoms each carry one F (the atom changes)", "C atoms through openings in graphene (the opening changes)"], "method": "Plane-wave PAW DFT in VASP 6.6.1, with Gaussian smearing of 0.05 eV, and a correction of the energy for the cell's dipole. Structures, and every value that names no other method, are from r²SCAN+rVV10 on a shifted 2×2 k-mesh, at its own lattice constant. Structures, paths and vibrations are on quicker settings (450 eV, coarser grids and softer datasets), and the values under energies are single points at 500 eV. At each minimum and top the next lower total moment was tried too. So was the next higher, if the free guest and the empty sheet have that much, if moments were opposed, or if the gap for turning a spin was under 1.2 eV. Where a low-lying state had two or more unpaired electrons on separate atoms, one start with those opposed was tried as well. The values of HSE06+D3(BJ), rev-vdW-DF2, RPBE+D3(0) are single points at those structures, from r²SCAN+rVV10's lowest spin state and any of another total within 0.4 eV, and not their own minima or saddles. D3 is added by the library dftd3, with no three-body term. Each value under energies includes the change that r²SCAN+rVV10 gave on a shifted 4×4 k-mesh. The periodic cell is neutral, with one guest, and the sheet free-standing, with no substrate or field. Spin is collinear, with no spin–orbit coupling. Energies are static, with no zero-point or thermal terms, except where they say so.", "search": "The learned potential PET-MAD-S 1.6 proposed the structures: it dropped the atom on up to ten spots of each face (or of one, where they're alike) and put it at 16 random places in the sheet, all within 2.3 Å of the defect's middle, and relaxed 3 ways through, of which 1 had its minima relaxed in DFT. The minima and tops given here were then relaxed in r²SCAN+rVV10, with every atom free and the cell fixed, by our own optimiser. A hop's images were roughly relaxed across it, each with a spring to its proposed place, and its saddle was then converged with no spring. A saddle's order was tested only in the guest's own vibrations. The atom was also dropped into the widest channel in r²SCAN+rVV10 itself, and straight over the potential's best landing if that lay within the sheet and no other drop had reached it. The potential disfavours an unbonded atom, so DFT also tried it in the widest straight channel, which promised no lower way. The path is the lowest over all those hops, which may be joined through copies by symmetry. Hops that looked far lower than the highest weren't climbed. No path was tried on which the atom stays behind in place of one of the sheet's, or carries one away, so a lower route may exist.", "lab_check": "This kind missed its only measured barrier: r²SCAN+rVV10 gives 4.2 eV for H through flat graphene, four times the 1.0 eV that one lab infers for it (Sun et al., arXiv:1912.09220), perhaps of another process. H's binding to graphene is within 3% of a value inferred from its lifetime on graphite, and Si's bond in graphene's vacancy within 4% of its imaged length. Six of seven observed sites or moments are right. The exception is H on h-BN, which is seen on B in a thin film, and here rests unbonded. Nothing is checked for the chalcogenides, or for a barrier at a defect.", "known_errors": "The search can miss a lower path or minimum. Two random cases that were searched again, harder and from another seed, gave the same within 1 meV, which is too few to say how often. The cell's size is still untested for atoms. The other functionals are at the main one's lattice constant, so part of their spread is strain. In graphene and h-BN, RPBE gains about 0.8 eV for each Å by which the sheet's bonds lengthen in all, which can be most of a low barrier, and rev-vdW-DF2 a third of that. ", "definitions": "A minimum counts if the guest has pulled none of the sheet's atoms from its place and lies within 3.1 Å of the defect's axis, or else only where no other was found. A landing is the lowest such one that an atom dropped from that side relaxed into, which can lie within the sheet, or any lower one on the paths at over 0.5 Å from the middle on that side, if the way from there has the same top. A barrier is the path's top over that landing, so it leaves out the energy to get away again afterwards. The binding energy is the free atom's and the empty sheet's, less that of the deepest minimum that counts, which needn't lie on the path. A height is over the sheet's middle plane, as that lies about the atom. ", "empty_sheet": {"cell": "C66F6", "lattice_constant_A": 2.456, "faces_are_alike": true, "widest_straight_channel_radius_to_the_nuclei_A": 1.73, "buckling_A": 0.47, "cell_moment_muB": 0, "about": "It was relaxed from the lowest form that an earlier search, in our DFT code, had found from starts near the plain cut. One whose atoms have hopped to other sites could be lower.", "largest_move_as_the_opening_relaxed_A": 0.26}, "free_atom_moment_muB": {"r²SCAN+rVV10": 2.0, "HSE06+D3(BJ)": 2.0, "rev-vdW-DF2": 2.0, "RPBE+D3(0)": 2.0}, "outcome": "There is no barrier to give, as no path gave a reliable top. The guest is one of the sheet's own elements, so it can fill an empty site, or change places with one of the sheet's atoms. Only its own passage was searched, and such an exchange may be far easier, so no rate is given.", "energies": {"binding_energy_eV": {"r²SCAN+rVV10": 3.5, "HSE06+D3(BJ)": 3.58, "rev-vdW-DF2": 3.86, "RPBE+D3(0)": 3.72}, "deepest_minimum_over_an_adatom_on_the_perfect_sheet_eV": {"r²SCAN+rVV10": -2.5, "HSE06+D3(BJ)": -2.61, "rev-vdW-DF2": -2.52, "RPBE+D3(0)": -2.59}}, "landing_from_above": {"nearest_neighbours_A": {"C": [1.3, 1.35]}, "moment_in_the_guest's_paw_sphere_muB": 0.0, "guest_bader_charge_e": 0.02, "largest_move_of_a_sheet_atom_A": 2.62, "sheet_bonds_opened": ["C–C from 1.39 to 2.44 Å"], "cell_moment_muB": 0}, "held_in_the_widest_channel": {"about": "In r²SCAN+rVV10 on the quicker settings, with the atom held at the height at which that is narrowest, and all else roughly relaxed on a spring. It needn't be a minimum or a saddle.", "over_the_free_atom_eV": 2.22}, "lower_minimum_with_an_atom_of_the_sheet_out_of_its_place": {"under_the_deepest_that_counts_on_the_quicker_settings_eV": 1.31, "height_A": 0.6, "from_the_axis_A": 1.86, "nearest_neighbours_A": {"F": [1.32], "C": [1.4, 1.62]}, "sheet_bonds_opened": ["C–F from 1.35 to 2.38 Å"]}, "structures": {"about": "Cartesian positions in Å, from r²SCAN+rVV10, of the guest and then of 24 of the sheet's atoms about its way.", "cell": [[14.737, 0.0, 0.0], [-7.368, 12.762, 0.0], [0.0, 0.0, 14.0]], "empty": ["C 0.00 2.94 0.24", "C 2.47 -2.84 0.01", "C 3.69 -3.55 -0.11", "C 2.55 -1.47 0.24", "C 2.55 1.47 -0.24", "C 3.70 0.72 -0.01", "C 1.23 3.56 0.01", "C 2.47 2.84 -0.01", "C 4.92 -2.84 -0.15", "C 3.70 -0.72 0.01", "C 4.92 -1.42 -0.11", "C 4.92 1.42 0.11", "C -1.23 -3.56 -0.01", "C -2.55 -1.47 0.24", "C -2.55 1.47 -0.24", "C 1.23 -4.97 0.11", "C 0.00 -2.94 -0.24", "C 1.23 -3.56 -0.01", "F -1.50 -0.87 0.83", "F -1.50 0.86 -0.82", "F 0.00 1.73 0.83", "F 1.50 0.86 -0.82", "F 1.50 -0.86 0.83", "F 0.00 -1.73 -0.82"], "landing_from_above": ["C 2.90 -0.90 1.37", "C 0.01 3.02 0.24", "C 2.43 -3.05 0.78", "C 3.67 -3.55 0.32", "C 2.41 -2.03 1.77", "C 2.55 1.48 -0.24", "C 3.74 0.80 -0.11", "C 1.23 3.60 -0.12", "C 2.46 2.87 -0.21", "C 4.90 -2.78 0.22", "C 3.80 -0.54 0.43", "C 4.95 -1.36 0.19", "C 4.95 1.48 -0.25", "C -1.24 -3.54 0.20", "C -2.63 -1.45 0.47", "C -2.52 1.47 -0.16", "C 1.21 -5.01 0.06", "C 0.01 -2.94 0.33", "C 1.21 -3.66 0.38", "F -1.75 -0.84 1.29", "F -1.41 0.80 -0.51", "F 0.02 1.93 1.02", "F 1.44 0.73 -0.38", "F 1.87 -2.30 2.98", "F 0.15 -1.61 0.28"]}, "run_times": ["r²SCAN+rVV10 relaxations of the perfect sheet's unit in VASP, at eight lattice constants (2 atoms): 292 s on 8 vCPUs (AMD EPYC).", "r²SCAN+rVV10 relaxation in VASP, with any trials of other spin states, 12 runs (72 to 73 atoms): 692 to 29,712 s each on 16 vCPUs (AMD EPYC, Intel Xeon).", "a search for resting places and paths, by the learned potential PET-MAD-S 1.6 (73 atoms): 2,114 s on 8 vCPUs (AMD EPYC).", "r²SCAN+rVV10 relaxation of one image across its path, in VASP, 48 runs (73 atoms): 1,193 to 9,255 s each on 16 vCPUs (AMD EPYC, Intel Xeon).", "r²SCAN+rVV10 search for a saddle in VASP, with the guest's vibrations and any trials of other spin states there, 2 runs (73 atoms): 3,834 to 5,701 s each on 16 vCPUs (AMD EPYC).", "r²SCAN+rVV10 search for the lowest crossing of two spin states, in VASP (73 atoms): 18,510 s on 16 vCPUs (AMD EPYC).", "r²SCAN+rVV10 search for a saddle in VASP, which didn't settle, 4 runs (73 atoms): 1,701 to 26,958 s each on 16 vCPUs (AMD EPYC, Intel Xeon).", "single points in VASP, with any trials of other spin states, by r²SCAN+rVV10, rev-vdW-DF2, RPBE+D3(0), 3 runs (72 to 73 atoms): 3,523 to 6,405 s each on 16 vCPUs (AMD EPYC).", "single points in VASP, with any trials of other spin states, by r²SCAN+rVV10, HSE06+D3(BJ), 3 runs (72 to 73 atoms): 2,343 to 9,222 s each on 32 vCPUs (AMD EPYC, Intel Xeon).", "single points in VASP, with any trials of other spin states, by r²SCAN+rVV10 (72 atoms): 4,698 s on 16 vCPUs (Intel Xeon).", "the guest's vibrations by finite differences, in r²SCAN+rVV10, in VASP (73 atoms): 1,678 s on 16 vCPUs (Intel Xeon).", "single points in VASP, with any trials of other spin states, by r²SCAN+rVV10, rev-vdW-DF2, RPBE+D3(0) (1 atoms): 473 s on 8 vCPUs (AMD EPYC).", "single points in VASP, with any trials of other spin states, by r²SCAN+rVV10, HSE06+D3(BJ) (1 atoms): 333 s on 8 vCPUs (AMD EPYC).", "single points in VASP, with any trials of other spin states, by r²SCAN+rVV10 (1 atoms): 150 s on 8 vCPUs (AMD EPYC)."]}